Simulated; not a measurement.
{"formula": "KGaThCl6", "space_group": "P-31c", "property": "refractive index and optical absorption", "method": {"name": "r²SCAN+rVV10 by independent particles, moved to HSE06's gap, without excitons, local fields, phonons or spin–orbit coupling", "program": "dft", "known_error": "In our tests on 54 crystals with direct gaps over 1.2 eV, it missed the refractive index measured below the gap by 3% on average, while Abbe numbers were about a quarter too high, and absorption near the edge was often only half the measured."}, "notes": ["The onsets rest on HSE06's gap, which is too narrow in such halides, and leave out excitons, which lower a real edge and so take back part of that error. In our tests on five, that gap lay from 1.5 eV under the measured edge of absorption to 0.3 above it.", "The remaining notes are on the crystal's structure and ground state.", "The gap of a halide in r²SCAN+rVV10 is typically 25 to 35% too narrow, by our tests."], "structure": {"cell": {"a": 7.577, "c": 11.68}, "sites": [["K", "2c", "1/3", "2/3", 0.25], ["Ga", "2b", 0, 0, 0], ["Th", "2d", "2/3", "1/3", 0.25], ["Cl", "12i", 0.0409, 0.3692, 0.6215]], "relaxed_in": "r²SCAN+rVV10", "starting_structure": "a calculated one from the Alexandria database"}, "values": {"refractive_index_at_long_wavelengths": 1.77, "electronic_permittivity": 3.13, "refractive_index_at_589_nm": 1.81, "refractive_index_at_589_nm_by_polarisation": {"across c": 1.82, "along c": 1.78}, "birefringence_at_long_wavelengths": 0.037, "birefringence_at_589_nm": 0.039, "abbe_number": 27, "onset_of_direct_absorption_at_1_per_μm_eV": 4.71, "onset_above_band_gap_eV": 0.06, "onset_of_direct_absorption_at_10_per_μm_eV": 5.11, "direct_absorption_at_589_nm_per_μm": 0, "efficiency_of_an_ideal_solar_cell_0.5_μm_thick_by_direct_absorption_percent": 0.0}, "ground_state": {"method": "r²SCAN+rVV10", "program": "dft", "energy_above_hull_meV_per_atom": 123, "magnetic_order": "none"}, "notes_on_the_results": {"notes": ["Every transition is moved up by 0.79 eV, which makes the least direct gap 4.66 eV, as in HSE06. That is also its band gap, to within 0.02 eV.", "The transition across r²SCAN+rVV10's least direct gap, at Γ, is weak: its Kane energy 2|p|²/m is 0.86 eV, as a mean over polarisations (0.00 across c and 2.6 along c). The first transition at that point whose mean Kane energy is 1 eV or more lies 0.69 eV higher.", "Some polarisation reaches 1 per μm at 4.67 eV, and at 5.03 eV all of them do, a spread of 0.37 eV. By axis, it is first reached at 5.03 eV across c and 4.67 eV along c.", "Up to 12 eV, the mean ε₂, smoothed by 0.1 eV, has peaks of 2.8 at 5.3 eV, 4.7 at 6.8 eV, 4.4 at 7.4 eV and 4.2 at 10.9 eV."]}, "run_times": {"this_property": ["HSE06 single point with band energies (18 atoms, 12 k-points, bands at 3 k-points): 37 s on 16 vCPUs (Intel Xeon).", "r²SCAN+rVV10 single point with independent-particle optics (18 atoms, 48 k-points, 201 bands, k·p interpolation between the k-points): 48 s on 4 vCPUs (AMD EPYC).", "r²SCAN+rVV10 single point with independent-particle optics (18 atoms, 48 k-points, 1 k-point for the optics, 72 empty bands): 23 s on 4 vCPUs (AMD EPYC).", "Together these used 15 vCPU-minutes."]}}